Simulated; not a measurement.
{"formula": "Hf2Ti2N3", "space_group": "C2/m", "property": "surface energy and work function", "of": {"face": "(1 0 0)", "termination": "half a plane of N, with Hf at 1.18 Å beneath it as cut"}, "method": {"name": "r²SCAN on a slab", "program": "dft", "known_error": "In our r²SCAN tests, work functions were 0.2 eV too low on average and up to 0.7 (37 faces of 16 crystals), and five elements' mean surface energies within 21% of measurement; compounds' are untested."}, "notes": ["The surface stress is rough: in our test on one face of a metal, it went from 0.8 to 1.9 N/m with the mesh and the thickness.", "The cut leaves half of one plane on each side, and a face that ends in a whole plane can have very different values.", "The cut breaks 24.2 Hf–Ti (3.08 Å), 12.1 Hf–N (2.27 Å), 6.0 Hf–Hf (3.28 Å) and 6.0 Ti–N (2.07 Å) bonds per nm², for the two new faces together.", "The slab is bare and stoichiometric. A learned potential (PET-OMat) chose its cut and starting positions, from which r²SCAN relaxed it. A reconstruction may have been missed, and no other thickness was tried.", "The values leave out spin–orbit coupling."], "structure": {"cell": {"a": 10.553, "b": 3.137, "c": 5.27, "beta": 105.55}, "sites": [["Hf", "4i", 0.3841, 0, 0.1541], ["Ti", "4i", 0.1428, 0, 0.3559], ["N", "2a", 0, 0, 0], ["N", "4i", 0.2477, 0, 0.7531]], "relaxed_in": "r²SCAN", "starting_structure": "a calculated one from the Open Quantum Materials Database", "slab": {"atoms": 42, "thickness_A": 15.2, "surface_cell": {"a": 3.14, "b": 10.54, "gamma": 90.0}}}, "values": {"surface_energy_J_per_m2": 2.8, "work_function_eV": 5.0, "tensile_surface_stress_averaged_over_directions_N_per_m": 0.1, "outer_atoms_move_out_from_slab_middle_A": {"N": -0.2}}, "ground_state": {"method": "r²SCAN", "program": "dft", "energy_above_hull_meV_per_atom": 0, "magnetic_order": "none"}, "notes_on_the_results": {"notes": ["Another cut of this face gives 2.8 J/m², as the mean of its two sides."]}, "run_times": {"this_property": ["The learned potential PET-OMat, first guess at the structure, which DFT may not use (7 atoms): 9 s on 4 vCPUs (Intel Xeon).", "The learned potential PET-OMat, screening and relaxations of candidate slabs, 3 runs (at most 112 atoms): from 33 s (1 face) to 2.5 min (16 faces) on 16 vCPUs (AMD EPYC), summing to 3.8 min.", "r²SCAN relaxation in a fixed cell, 3 runs (cell with vacuum): from 52 s (35 atoms, 36 k-points, 6 steps) to 86 s (42 atoms, 48 k-points, 7 steps) on 16 vCPUs (AMD EPYC), summing to 3.3 min.", "r²SCAN relaxation in a fixed cell (21 atoms, 84 k-points, cell with vacuum, 6 steps): 92 s on 4 vCPUs (AMD EPYC).", "r²SCAN single point, 2 runs (cell with vacuum): 2.1 min (21 atoms, 180 k-points) and 5.2 min (35 atoms, 81 k-points) on 4 vCPUs (Intel Xeon 6975P-C).", "r²SCAN single point, 4 runs: from 29 s (7 atoms, 2,574 k-points) to 73 s (42 atoms, 108 k-points, cell with vacuum) on 16 vCPUs (AMD EPYC), summing to 3.2 min.", "r²SCAN single point, 2 runs (7 atoms): 81 s (2,349 k-points) and 81 s (2,340 k-points) on 4 vCPUs (AMD EPYC).", "Together these used 3.5 vCPU-hours.", "These runs were for 4 cuts of its faces together."]}}